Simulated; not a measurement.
{"formula": "Nb2PtN", "space_group": "Cmcm", "property": "optical response and colour of a metal", "method": {"name": "r²SCAN", "program": "dft", "known_error": "In our tests on 21 metals, its reflectance near 633 nm missed the measured one by 4 percentage points in the median, but by 19 to 28 in copper, TiN and AuAl₂, and in an earlier test by 38 in VN."}, "notes": ["The spectrum is that of independent particles, without local fields or spin–orbit coupling. The free electrons' damping isn't calculated, but taken as 0.1 eV. The transitions between bands are smeared by 0.1 eV, and their lifetimes, which would smooth peaks and dips, are left out.", "A reflectance is a flat surface's at normal incidence, and the colour is that of its mirror reflection in daylight. They and ε are means over polarisations. The film is free-standing and has that mean ε, and the sunlight is AM1.5G. The sphere is far smaller than the wavelength, and a value for a range is a mean over photon energy.", "The lowest plasmon is taken as the first energy at which ε₁ rises through zero with an ε₂ under 2, or under 5 if that zero is sharp. The strongest peak of energy loss can lie far higher. Over 8 eV ε₁ often grazes zero, so the plasmon can be many eV wide, and another zero could have counted. Its energy hasn't been tested against measurement."], "values": {"unscreened_plasma_energy_of_free_electrons_eV": 4.02, "least_unscreened_plasma_energy_over_polarisations_eV": 1.73, "polarisation_of_plasmon_and_onset": "along a", "lowest_plasmon_eV": 14.15, "interband_onset_eV": null, "reflectance_percent": {"450 nm": 56, "550 nm": 58, "633 nm": 59, "650 nm": 59}, "permittivity_at_633_nm": {"ε1": 2.5, "ε2": 31}, "interband_ε2": {"0.5 eV": 52, "0.75 eV": 36, "1 eV": 41, "1.25 eV": 35, "1.5 eV": 36, "2 eV": 30, "3 eV": 20, "5 eV": 10}, "colour_CIELAB": {"L*": 81, "a*": 1, "b*": 2, "C*": 3}, "sunlight_absorbed_by_an_opaque_piece_percent": 40, "daylight_through_a_10_nm_film_percent": 16, "width_of_hyperbolic_range_eV": 0.0, "absorption_of_a_small_sphere_in_water_um2_per_um3": {"400 to 700 nm": 10, "700 to 1350 nm": 3.5}, "mean_interband_ε2_from_800_to_2500_nm": 39}, "structure": {"cell": {"a": 2.898, "b": 17.224, "c": 4.368}, "sites": [["Nb", "4c", 0, 0.1041, 0.25], ["Nb", "4c", 0, 0.2963, 0.25], ["Pt", "4c", 0, 0.4533, 0.25], ["N", "4c", 0, 0.6997, 0.25]], "relaxed_in": "r²SCAN", "starting_structure": "a calculated one from the Alexandria database"}, "ground_state": {"method": "r²SCAN", "program": "dft", "energy_above_hull_meV_per_atom": 49, "magnetic_order": "none"}, "notes_on_the_results": {"notes": ["The free electrons' plasma energy is 4.02 eV (5.5 along a, 1.7 along b and 3.8 along c). The plasmon is given for light polarised along a, where the crystal conducts best. That polarisation's ε₁ first rises through zero at 1.46 eV, but with an ε₂ of 32 that is too damped to count as a plasmon. The lowest zero that is sharp, or has little loss, is the plasmon at 14.15 eV.", "For light polarised along a, the ε₂ of the transitions between bands is already over 1 at 0.3 eV, the lowest energy that is looked at, so no onset is given. A clear window, in which it stays under 1 just above the plasmon, is looked for only where the plasmon lies under 5 eV.", "At 633 nm, by axis, ε is −3.4 + 38i along a, 12 + 24i along b and −0.95 + 31i along c. Depending on the polarisation, it reflects 65% along a, 52% along b and 61% along c, a contrast of 13 points.", "The absorption of a small sphere of it in water has no strong, clear peak between 0.5 and 5 eV, but rises to 52 μm² per μm³ by 5 eV. The sphere's plasmon needs ε₁ near −3.5 and a small ε₂.", "From 0.3 eV, the lowest energy that is looked at, to 1.46 eV, ε₁ is negative for one polarisation and positive for another, and that is the widest of several such stretches. But to count as hyperbolic it has to be larger in size than ε₂ in both, and no such range is 0.05 eV wide. Within that stretch it comes nearest at 0.48 eV, where ε is −83 + 92i along a, 35 + 42i along b and −38 + 66i along c."]}, "run_times": {"this_property": ["r²SCAN single point with independent-particle optics (8 atoms, 560 k-points, 280-point k-mesh for the optics, 116 bands, k·p interpolation between the k-points): 85 s on 4 vCPUs (AMD EPYC)."]}}